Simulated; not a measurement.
{"formula": "CoMnFe(PO4)3", "space_group": "Pm", "property": "effective masses", "method": {"name": "r²SCAN+U without spin–orbit coupling or phonons, as the bare bands' conductivity masses, averaged over each edge's carriers at 300 K", "program": "The DFT code and BoltzTraP2 26.3.1"}, "notes": ["A carrier's mass is the harmonic mean over directions.", "The distance to the next band is the least at one k-point, among the states within 0.1 eV of the edge.", "A density-of-states mass is that of one band with both spins which would hold as many carriers.", "The moments are held in their order, which a real crystal may have lost at 300 K. Another order, even of nearly the same energy, can halve or double a heavy mass.", "Values are capped at 50 mₑ. A heavier mass is only rough, and the interpolation's noise can make it far too light.", "These masses can depend strongly on the U, and with the same U two codes differed by a quarter in one of our tests. Real carriers in such a crystal may hop as small polarons, which are left out.", "Coordinates of k are in the reciprocal axes of the conventional cell.", "The remaining notes are on the crystal's structure and ground state.", "In our tests on oxides, the gap in r²SCAN with a U missed measured ones by 0.5 eV on average, and was about as often too wide as too narrow.", "r²SCAN+U can choose the wrong magnetic order, or give one to a crystal that really has none."], "caution": "Some of these results are doubtful; see the notes after them.", "values": {"electron_mass_mₑ": "over 50", "electron_masses_by_direction_mₑ": {"along b": 44, "along c": "over 50", "along a": "over 50"}, "electron_density_of_states_mass_mₑ": 8.5, "effective_density_of_conduction_states_at_300_K_per_cm3": 6.3e+20, "conduction_bottom_at": "zone-boundary point k = (0.5, 0.5, −0.5)", "distance_to_the_next_conduction_band_of_its_spin_eV": 0.07, "distance_to_the_conduction_bottom_of_the_other_spin_eV": 0.13, "hole_mass_mₑ": 1.9, "hole_masses_by_direction_mₑ": {"along b": 0.65, "along a": "over 50", "along c": "over 50"}, "hole_density_of_states_mass_mₑ": 3.5, "effective_density_of_valence_states_at_300_K_per_cm3": 1.7e+20, "valence_top_at": "zone-boundary point k = (0.5, 0, 0)", "distance_to_the_next_valence_band_of_its_spin_eV": 0.17, "distance_to_the_valence_top_of_the_other_spin_eV": 0.02}, "structure": {"cell": {"a": 9.694, "b": 5.861, "c": 14.403, "beta": 90.25}, "sites": [["Co", "1a", 0.0017, 0, 0.0063], ["Co", "1a", 0.0028, 0, 0.673], ["Co", "1a", 0.0032, 0, 0.3412], ["Co", "1b", 0.0432, 0.5, 0.5071], ["Mn", "1a", 0.4921, 0, 0.7976], ["Mn", "1a", 0.4894, 0, 0.4656], ["Mn", "1b", 0.5573, 0.5, 0.632], ["Mn", "1b", 0.5566, 0.5, 0.3004], ["Fe", "1a", 0.5002, 0, 0.1381], ["Fe", "1b", 0.0452, 0.5, 0.1759], ["Fe", "1b", 0.0481, 0.5, 0.8424], ["Fe", "1b", 0.5531, 0.5, 0.9712], ["P", "1a", 0.1779, 0, 0.1924], ["P", "1a", 0.1784, 0, 0.5275], ["P", "1a", 0.1805, 0, 0.8583], ["P", "1a", 0.6795, 0, 0.6234], ["P", "1a", 0.6817, 0, 0.9562], ["P", "1a", 0.6805, 0, 0.2921], ["P", "1b", 0.367, 0.5, 0.4569], ["P", "1b", 0.3685, 0.5, 0.7883], ["P", "1b", 0.3706, 0.5, 0.1235], ["P", "1b", 0.8684, 0.5, 0.0291], ["P", "1b", 0.8659, 0.5, 0.3623], ["P", "1b", 0.8691, 0.5, 0.6941], ["O", "1a", 0.1517, 0, 0.0879], ["O", "1a", 0.1527, 0, 0.754], ["O", "1a", 0.151, 0, 0.4225], ["O", "1a", 0.3321, 0, 0.2101], ["O", "1a", 0.3346, 0, 0.5427], ["O", "1a", 0.3358, 0, 0.8752], ["O", "1a", 0.6518, 0, 0.3958], ["O", "1a", 0.6538, 0, 0.7278], ["O", "1a", 0.6578, 0, 0.0604], ["O", "1a", 0.8359, 0, 0.6085], ["O", "1a", 0.8354, 0, 0.2764], ["O", "1a", 0.8386, 0, 0.94], ["O", "1b", 0.2108, 0.5, 0.4417], ["O", "1b", 0.2141, 0.5, 0.7698], ["O", "1b", 0.2169, 0.5, 0.107], ["O", "1b", 0.3954, 0.5, 0.5611], ["O", "1b", 0.3946, 0.5, 0.8923], ["O", "1b", 0.3973, 0.5, 0.2283], ["O", "1b", 0.7099, 0.5, 0.3803], ["O", "1b", 0.7133, 0.5, 0.7091], ["O", "1b", 0.7149, 0.5, 0.0486], ["O", "1b", 0.8897, 0.5, 0.2587], ["O", "1b", 0.8942, 0.5, 0.9255], ["O", "1b", 0.8966, 0.5, 0.5897], ["O", "2c", 0.1052, 0.2044, 0.242], ["O", "2c", 0.1093, 0.2049, 0.5772], ["O", "2c", 0.1095, 0.2049, 0.9078], ["O", "2c", 0.4363, 0.2954, 0.4069], ["O", "2c", 0.4404, 0.2951, 0.7394], ["O", "2c", 0.4437, 0.2957, 0.0747], ["O", "2c", 0.6093, 0.2025, 0.241], ["O", "2c", 0.6103, 0.2045, 0.5734], ["O", "2c", 0.6122, 0.2068, 0.908], ["O", "2c", 0.9371, 0.295, 0.4124], ["O", "2c", 0.9389, 0.2958, 0.7444], ["O", "2c", 0.9416, 0.296, 0.079]], "relaxed_in": "r²SCAN+U (U = 2.3 eV on Co, 1.7 eV on Mn and 2.5 eV on Fe)", "starting_structure": "a calculated one from the Materials Project"}, "ground_state": {"method": "r²SCAN+U", "program": "dft", "energy_above_hull_meV_per_atom": 30, "magnetic_order": "ferrimagnetic", "kind_of_order_is_decided_in_this_method": false}, "notes_on_the_results": {"notes": ["Electrons, whose edge lies at the zone-boundary point k = (0.5, 0.5, −0.5): 44.3 mₑ along b, 300 along c and 1100 along a, with a harmonic mean of 110. Their density-of-states mass, that of one band with both spins which would hold as many carriers as all their valleys do, is 8.55 mₑ. At the edge's own wavevector, the next band of its spin lies 0.12 eV higher. Among the states within 0.1 eV of the edge, that vertical distance falls to about 0.07 eV. The other spin's edge lies about 0.13 eV higher.", "Holes, whose edge lies at the zone-boundary point k = (0.5, 0, 0): 0.65 mₑ along b, 380 along a and 19000 along c, with a harmonic mean of 1.94. Their density-of-states mass, that of one band with both spins which would hold as many carriers as all their valleys do, is 3.53 mₑ. At the edge's own wavevector, the next band of its spin lies 0.18 eV lower. Among the states within 0.1 eV of the edge, that vertical distance falls to about 0.17 eV. The other spin's edge lies about 0.02 eV lower.", "HSE06 puts the valence top at zone-boundary point k = (0.5, 0, −0.5), so the holes' masses may differ from these.", "The gap of these bands, 0.98 eV, is well under HSE06's, 2.31, but HSE06 can overstate the gaps of such compounds, so either may be the nearer.", "The remaining notes are on the crystal's structure and ground state.", "In rougher runs, whose k-points may differ, another magnetic order lies only 3.8 meV per Co or Mn or Fe atom above the one that is given, and has a gap in r²SCAN+U that is about 0.5 eV narrower."], "on_the_method": {"known_error": "We have no test on magnets or on bands as narrow as its electrons', whose masses depend strongly on the functional and the U, and whose real carriers often hop as small polarons."}}, "run_times": {"this_property": ["r²SCAN+U single point with band energies, 9 runs (72 atoms, 48 k-points, spin-polarised): from 66 s (bands at 1 k-point) to 18 min (bands at 160 k-points) on 16 vCPUs, summing to 90 min.", "BoltzTraP2, band interpolation and Boltzmann transport (72 atoms, 13 bands, 340 irreducible k-points): 3 s on 4 vCPUs (AMD EPYC).", "Together these used 24 vCPU-hours."]}}